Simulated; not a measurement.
{"film": "amorphous In–Ga–Zn oxide (In:Ga:Zn = 2:1:2)", "defect": "one added H", "series": "Added H atoms in amorphous In–Ga–Zn oxide (In:Ga:Zn = 2:1:2), from site to site", "method": "Plane-wave PAW DFT in our DFT code, at the one k-point (¼, ¼, ¼) and at the film's own fixed lattice. r²SCAN found the structures, with the middle of a smooth cutoff at 330 eV in the searches and then at 540 eV. HSE06, DD-PBE0 and HISS are single points at those structures, at 510 eV. DD-PBE0 has 1/ε∞ = 0.265 of exact exchange, by the film's calculated ε∞, and HISS is a double range-separated hybrid. An even number of electrons was relaxed without spin, and then tested for a lower magnetic state in r²SCAN, but in the hybrids only at saddles with a narrow gap. \"HSE06, relaxed\" is no single point, but has each structure converged again in HSE06. At each charge DFT relaxed starting structures about the site, and for a full shell that stayed there a learned potential proposed more. The lowest form at the site was taken, which needn't be the lowest in the cell. Where hops were searched, it then settled, step by step, into any lower minimum that it reaches with its electrons kept, either over less than 0.2 eV or, if that minimum is no hop away, by a way no higher than its lowest hop. Values are for the settled form unless they say otherwise. H was searched throughout one sphere, of radius 3.5 Å about an O, so its forms lie at different places. At +1 it's a hydroxyl. At −1 it was searched as H⁻ on metal, and separately as a hydroxyl beside two electrons that metals trap within 4.2 Å of the H, and a level takes the lower of those in each method unless it says otherwise. That second search mostly began by drawing two metals together as the O between them made way. It had no learned potential, hops or settling, so how fast its form arises is unknown, and charge 0 wasn't started from it. A hop moves an O or H by over 1.5 Å to another site, or changes what an H is bonded to. It keeps any trapped electrons at every minimum and saddle on its way, and in r²SCAN has a barrier back of at least 0.15 eV. Its barrier is r²SCAN's highest saddle over the start, with no zero-point energy or correction for images. Where it has several, those within 0.1 eV of that one were tested too, and some lower ones, as where its prefactor is large. Its rate adds the waiting time over any of them that lengthens the wait by a quarter or more in some method. An untested one may still be the slowest. A rate is along that one way, and counts no time in any minimum but the start. A hop's end may fall further. A single hop may be undone, so these aren't the activation energies of diffusion. Climbing-image nudged elastic bands (NEBs) ran towards the likeliest neighbouring minima. A saddle was sought at each hump, and any that converged was relaxed down both sides, until saddles, or NEBs with no hump, joined the two ends, or a few rounds had run. The lowest hops found are given, with each sort of end in turn. Rates are from harmonic transition-state theory with quantum modes and no thermal expansion, times Skodje and Truhlar's tunnelling factor for a parabolic barrier. A prefactor is one saddle's rate divided by exp(−barrier/kT), so it includes the zero-point energy, which the barrier leaves out. Every method's rate has r²SCAN's prefactor, in which any other mode within 15 cm⁻¹ of zero counts as 15. The modes are the whole cell's, at the lower cutoff. Structures and charges are r²SCAN's. In, Ga and Zn count as bonded to O within 2.65, 2.35 and 2.5 Å, and to H within 2.45, 2.2 and 2.25. A bond to O is broken or made if it passes that by 0.15 Å on both sides. Coordinates are in Å from the O, the vacant site, the H or the middle of two H.", "film's_making": "The film is modelled by 7 cubic, periodic and stoichiometric cells of 161 atoms, with no surface and no hydrogen of their own. A learned potential cooled each from a melt, at 10 K/ps from 1,900 to 700 K, at no pressure. 1 more of this film's cells was dropped for beginning to crystallise. r²SCAN relaxed the cells to zero pressure, though a cube keeps a shear stress of about 1 GPa, and aged them: it put a vacancy (neutral, and +2) or a proton at each O, or a hydride beside each metal atom, relaxed, undid that and relaxed again, and kept any form that was over 0.04 eV lower with no O–O or metal–metal bond. A wider search can still find lower ones. A sputtered or ALD film isn't made so, and its structure may differ.", "known_errors": "At 34 sites r²SCAN's search was repeated with twice the effort and another seed. Of their 50 lowest barriers, 37 stayed within 0.05 eV. The rest moved by a median of 24%, and three several-fold, mostly as the defect began in another form. At the full cutoff and with opposite finite differences, 12 hops' r²SCAN prefactors moved by 0.08 of a decade (root mean square; 20%), but the harmonic approximation itself wasn't tested. Converged again in cells eight times as large, in r²SCAN at the lower cutoff, 61 barriers moved by 0.10 eV (root mean square; 12% of their mean), and most where the defect rearranges the film widely. Nine more had saddles whose filled level lay over r²SCAN's conduction edge or within 0.3 eV of it, and at least four of those ionised. Even with their electrons kept at the defect, the nine fell by 25% on average (17% in HSE06 at those structures), and two by over 75%. At the same structures, 31 r²SCAN barriers differed in VASP by 0.05 eV (root mean square; 6%). Against the RPA at the same structures, 36 barriers of defects with H were on average 12% lower in r²SCAN, and 7 to 8% in HSE06 and DD-PBE0, while HISS's scattered by 12%. For 24 of bare vacancies, the root mean square difference was 5% in HSE06 and DD-PBE0, 10% in r²SCAN and 14% in HISS. ", "lab_check": "We found no measurement of single hops in a film, or of H⁻'s, so only H⁺'s long-range diffusion was tested. For H⁺ in crystalline In₂O₃, HSE06's diffusivity at 450 °C was 6 times the measured one, within our bar of 30 times, but its activation energy was 44% (0.21 eV) too high, which misses our bar of 25%. In amorphous InGaZnO₄, HSE06's diffusivity (a geometric mean of eight cells) was off from four measured ones by a factor of 12 (from the logarithms' root mean square), within the bar of 30, being about 12 times too low at 100 °C and 19 times too high at 400. Its activation energy was 54% (0.44 eV) over the slope through those four, which misses the bar of 25%, and the other methods' were 46 to 68% over. The search was widened after the first comparison, in which HSE06 had a factor of 14 and 61%. The four are from one study, by way of a later paper's figure, of films rich in H whose ratio we took to be 1:1:1, and don't lie on one line: deuterium's slope up to 200 °C is 0.89 eV, and H's from 300 °C is 1.29. In crystalline ZnO, where we set no bar as measured slopes disagree, HSE06's diffusivity at 300 °C was about 85 times two measured ones, which traps may lower. Models of films' anneals and transistors' drift that were built on like calculations have missed their tests against measurements.", "cell": {"atoms": "In28 Ga14 Zn28 O91", "side_Å": 12.69, "film's_density_g/cm³": 6.03}, "site": "cell 7, site 71, an O that was chosen at random, apart from its cell's others", "charges": [{"charge": "+1", "start": {"hydrogen_is": "a hydroxyl", "hydrogen": [{"nearest_O_Å": 1.0, "next_O_Å": 1.67, "between_those_O_Å": 2.66, "nearest_O's_metals": "Ga at 2.00 Å (5 O), In at 2.13 Å (5 O), In at 2.47 Å (5 O)", "Bader_charge_e": 0.63}]}, "search": "34 relaxations at neighbouring places, 54 NEBs and 55 saddles", "hops": [{"hop": "the proton moves to another O", "saddles_on_the_way": 2, "at_the_highest": "a rearrangement on the way", "H_moves_Å": [1.23], "film's_change": {"furthest_move": "O by 1.01 Å", "move_over_0.5_Å": "1 O", "bonds_broken": "1 In–O", "bonds_made": "1 In–O"}, "saddle": {"its_unstable_mode_moves_most": "O", "hydrogen": [{"nearest_O_Å": 0.969, "next_O_Å": 2.34, "between_those_O_Å": 2.88, "nearest_O's_metals": "Zn at 2.02 Å (4 O), Zn at 2.11 Å (4 O), In at 2.19 Å (6 O)", "Bader_charge_e": 0.6}], "moving_O's_metals": "Ga at 1.86 Å (5 O), In at 2.03 Å (5 O)", "atoms_within_3.5_Å_of_the_moving_O_xyz": "O 0.00 0.00 0.00; Ga 0.66 -1.07 1.37; In -1.01 1.76 -0.09; H 2.02 0.18 -1.18; O -0.45 -2.50 0.80; O 2.35 -0.17 1.28; O 1.93 0.09 -2.14; O -1.17 1.36 -2.28; In -2.40 -1.58 0.35; In 1.94 1.83 1.22; O -2.85 0.84 0.40; O -0.08 -0.31 3.02; O 0.07 2.61 1.59; Zn -1.51 -0.42 -2.77; Zn 1.15 -1.76 -2.40; O 1.83 -2.55 -0.87; Zn 0.65 1.59 -2.88; O -2.81 -1.26 -1.64", "imaginary_wavenumber_cm⁻¹": 128}, "end": {"hydrogen_is": "a hydroxyl", "hydrogen": [{"nearest_O_Å": 0.97, "next_O_Å": 2.33, "between_those_O_Å": 3.27, "nearest_O's_metals": "Zn at 2.04 Å (4 O), Zn at 2.11 Å (4 O), In at 2.21 Å (6 O)", "Bader_charge_e": 0.59}]}, "end_over_the_start_eV": {"r²SCAN": 0.24, "HSE06": 0.3, "DD-PBE0": 0.3, "HISS": 0.31, "HSE06, relaxed": 0.3}, "barrier_eV": {"r²SCAN": 0.41, "HSE06": 0.48, "DD-PBE0": 0.49, "HISS": 0.52, "HSE06, relaxed": 0.5}, "barrier's_range_across_methods": {"eV": 0.11, "percent_of_their_mean": 23}, "repeats": [{"method": "Exact exchange with RPA correlation in our DFT code, on r²SCAN's orbitals, with a screening cutoff of 200 eV and at the same k-point and structures. The program warns of so coarse a mesh, but in one InGaZnO₄ cell a 2×2×2 one moved a level and two barriers by under 0.01 eV (about 1% of a barrier).", "barrier_eV": 0.44}], "zero-point_change_eV": -0.04, "rates": {"100 °C": {"prefactor_THz": 54.0, "log10_of_the_rate_per_second": {"r²SCAN": 8.2, "HSE06": 7.2, "DD-PBE0": 7.2, "HISS": 6.7, "HSE06, relaxed": 7.0}, "range_in_decades": 1.5, "H's_rate_over_D's": 1.0}, "250 °C": {"prefactor_THz": 55.0, "log10_of_the_rate_per_second": {"r²SCAN": 9.8, "HSE06": 9.1, "DD-PBE0": 9.0, "HISS": 8.8, "HSE06, relaxed": 9.0}, "range_in_decades": 1.0, "H's_rate_over_D's": 0.9}, "400 °C": {"prefactor_THz": 58.0, "log10_of_the_rate_per_second": {"r²SCAN": 10.7, "HSE06": 10.1, "DD-PBE0": 10.1, "HISS": 9.9, "HSE06, relaxed": 10.1}, "range_in_decades": 0.8, "H's_rate_over_D's": 0.9}}}, {"hop": "the proton moves to another O", "saddles_on_the_way": 1, "at_the_highest": "a rearrangement on the way", "H_moves_Å": [3.36], "film's_change": {"furthest_move": "O by 1.07 Å", "move_over_0.5_Å": "1 O and 1 Ga", "bonds_broken": "1 In–O and 1 Ga–O", "bonds_made": "1 In–O and 1 Ga–O"}, "saddle": {"its_unstable_mode_moves_most": "H", "hydrogen": [{"nearest_O_Å": 0.972, "next_O_Å": 2.2, "between_those_O_Å": 2.77, "nearest_O's_metals": "Ga at 1.97 Å (5 O), In at 2.16 Å (6 O)", "Bader_charge_e": 0.54}], "atoms_within_3.5_Å_of_the_moving_H_xyz": "H 0.00 0.00 0.00; O 0.73 -0.01 -0.65; O -1.82 1.09 -0.59; Ga 1.76 -1.25 0.48; In 0.04 1.99 -1.09; O 0.95 -0.39 2.08; In -1.54 -1.87 -0.62; O 0.53 -2.57 -0.15; O -1.54 -1.87 1.47; O 1.14 2.59 0.62; Zn -0.96 -0.45 2.74; Zn -2.44 1.57 1.17; Zn 0.76 1.83 2.44; O -1.74 -1.23 -2.55; O 3.33 -0.22 0.33; O -1.19 1.61 2.73; O -0.07 1.38 -3.15", "imaginary_wavenumber_cm⁻¹": 85}, "end": {"hydrogen_is": "a hydroxyl", "hydrogen": [{"nearest_O_Å": 0.991, "next_O_Å": 1.74, "between_those_O_Å": 2.73, "nearest_O's_metals": "Zn at 2.05 Å (5 O), In at 2.19 Å (6 O), Zn at 2.19 Å (4 O)", "Bader_charge_e": 0.6}]}, "end_over_the_start_eV": {"r²SCAN": 0.3, "HSE06": 0.41, "DD-PBE0": 0.43, "HISS": 0.56, "HSE06, relaxed": 0.36}, "barrier_eV": {"r²SCAN": 0.91, "HSE06": 0.9, "DD-PBE0": 0.9, "HISS": 0.88, "HSE06, relaxed": 0.9}, "barrier's_range_across_methods": {"eV": 0.03, "percent_of_their_mean": 4}, "zero-point_change_eV": 0.02, "rates": {"100 °C": {"prefactor_THz": 11.0, "log10_of_the_rate_per_second": {"r²SCAN": 0.7, "HSE06": 0.9, "DD-PBE0": 0.9, "HISS": 1.1, "HSE06, relaxed": 0.8}, "range_in_decades": 0.4, "H's_rate_over_D's": 0.9}, "250 °C": {"prefactor_THz": 15.0, "log10_of_the_rate_per_second": {"r²SCAN": 4.4, "HSE06": 4.5, "DD-PBE0": 4.5, "HISS": 4.7, "HSE06, relaxed": 4.5}, "range_in_decades": 0.3, "H's_rate_over_D's": 0.9}, "400 °C": {"prefactor_THz": 17.0, "log10_of_the_rate_per_second": {"r²SCAN": 6.4, "HSE06": 6.5, "DD-PBE0": 6.5, "HISS": 6.6, "HSE06, relaxed": 6.5}, "range_in_decades": 0.2, "H's_rate_over_D's": 0.9}}}, {"hop": "the proton moves to another O", "saddles_on_the_way": 2, "H_moves_Å": [2.36], "film's_change": {"furthest_move": "O by 0.38 Å", "bonds_broken": "1 Ga–O"}, "saddle": {"its_unstable_mode_moves_most": "H", "hydrogen": [{"nearest_O_Å": 1.248, "next_O_Å": 1.31, "between_those_O_Å": 2.56, "nearest_O's_metals": "Ga at 2.05 Å (5 O), In at 2.20 Å (6 O), In at 2.23 Å (6 O)", "Bader_charge_e": 0.6}], "atoms_within_3.5_Å_of_the_moving_H_xyz": "H 0.00 0.00 0.00; O 0.06 -0.11 1.24; O -0.13 0.17 -1.29; O -2.21 0.61 0.71; In -0.64 2.00 1.40; Ga 1.25 -2.24 -0.40; O 2.50 -0.67 -0.35; Zn -1.13 -1.48 -1.87; O -0.53 -2.55 -0.48; Ga -1.76 -0.88 1.78; Zn 2.34 1.22 -0.47; O 1.26 2.51 0.47; Zn -1.60 1.45 -1.90; In 1.12 -1.10 2.89; O -1.21 3.05 -0.87; O 1.83 -2.63 1.29", "imaginary_wavenumber_cm⁻¹": 1378}, "end": {"hydrogen_is": "a hydroxyl", "hydrogen": [{"nearest_O_Å": 0.973, "next_O_Å": 2.11, "between_those_O_Å": 2.99, "nearest_O's_metals": "In at 2.10 Å (6 O), In at 2.20 Å (6 O), Ga at 2.23 Å (5 O)", "Bader_charge_e": 0.59}]}, "end_over_the_start_eV": {"r²SCAN": 0.59, "HSE06": 0.64, "DD-PBE0": 0.64, "HISS": 0.68, "HSE06, relaxed": 0.64}, "barrier_eV": {"r²SCAN": 1.21, "HSE06": 1.38, "DD-PBE0": 1.4, "HISS": 1.56, "HSE06, relaxed": 1.39}, "barrier's_range_across_methods": {"eV": 0.35, "percent_of_their_mean": 25}, "zero-point_change_eV": -0.18, "rates": {"100 °C": {"prefactor_THz": 100000.0, "log10_of_the_rate_per_second": {"r²SCAN": 0.7, "HSE06": -1.6, "DD-PBE0": -1.9, "HISS": -4.1, "HSE06, relaxed": -1.8}, "range_in_decades": 4.7, "H's_rate_over_D's": 8.7}, "250 °C": {"prefactor_THz": 13000.0, "log10_of_the_rate_per_second": {"r²SCAN": 4.5, "HSE06": 2.8, "DD-PBE0": 2.6, "HISS": 1.1, "HSE06, relaxed": 2.7}, "range_in_decades": 3.4, "H's_rate_over_D's": 3.6}, "400 °C": {"prefactor_THz": 5600.0, "log10_of_the_rate_per_second": {"r²SCAN": 6.7, "HSE06": 5.4, "DD-PBE0": 5.3, "HISS": 4.1, "HSE06, relaxed": 5.3}, "range_in_decades": 2.6, "H's_rate_over_D's": 2.6}}, "notes": ["Its prefactor is unusually large, as the modes are much softer at the saddle. The harmonic rate may be too high, or another of its saddles may limit it."]}], "notes": ["It also shifts to and from a neighbouring place, over less than 0.2 eV and with too low a barrier back to count as a hop."]}, {"charge": "−1", "start": {"hydrogen_is": "H on metal", "hydrogen": [{"nearest_O_Å": 2.476, "its_metals": "In at 1.83 Å (4 O), In at 2.03 Å (5 O)", "Bader_charge_e": -0.43}]}, "search": "40 relaxations at neighbouring places, 17 NEBs and 20 saddles", "ionising": "It can give electrons to the conduction band, as it becomes a hydroxyl. In r²SCAN the lowest such way found has its top 0.59 eV over the start. That is only an upper bound, and has no rate, since the band lies well over its true edge at this k-point. That way is lower than any hop that was found at this charge, so in r²SCAN it would probably ionise first.", "hops": [{"hop": "H moves among the metals", "saddles_on_the_way": 2, "H_moves_Å": [2.09], "film's_change": {"furthest_move": "O by 1.19 Å", "move_over_0.5_Å": "4 O", "bonds_broken": "1 In–O and 2 Zn–O", "bonds_made": "1 Ga–O and 1 Zn–O"}, "saddle": {"its_unstable_mode_moves_most": "H", "hydrogen": [{"nearest_O_Å": 2.363, "its_metals": "Zn at 1.74 Å (3 O), Zn at 1.79 Å (4 O)", "Bader_charge_e": -0.43}], "atoms_within_3.5_Å_of_the_moving_H_xyz": "H 0.00 0.00 0.00; Zn -0.38 0.68 -1.55; Zn -0.14 -1.75 -0.35; O -1.59 -1.25 1.23; O 1.88 -1.27 -0.83; O 0.27 2.33 -0.95; In 0.88 0.88 2.22; In -2.22 0.78 1.06; O -2.29 0.54 -1.09; O 1.10 -1.13 2.37; O 2.58 1.41 1.09; Zn 2.12 2.39 -0.59; O -1.03 1.55 2.67; O -0.02 0.03 -3.29; Zn -2.60 -1.26 -1.59; Ga -0.52 -2.11 2.60; O -1.24 -2.58 -1.98; O 0.63 -3.42 0.23", "imaginary_wavenumber_cm⁻¹": 102}, "end": {"hydrogen_is": "H on metal", "hydrogen": [{"nearest_O_Å": 2.412, "its_metals": "Zn at 1.58 Å (3 O), Zn at 1.75 Å (3 O)", "Bader_charge_e": -0.4}]}, "end_over_the_start_eV": {"r²SCAN": 0.57, "HSE06": 0.65, "DD-PBE0": 0.66, "HISS": 0.75}, "barrier_eV": {"r²SCAN": 0.74, "HSE06": 0.81, "DD-PBE0": 0.83, "HISS": 0.96, "HSE06, relaxed": 0.81}, "barrier's_range_across_methods": {"eV": 0.21, "percent_of_their_mean": 26}, "repeats": [{"method": "Exact exchange with RPA correlation in our DFT code, on r²SCAN's orbitals, with a screening cutoff of 200 eV and at the same k-point and structures. The program warns of so coarse a mesh, but in one InGaZnO₄ cell a 2×2×2 one moved a level and two barriers by under 0.01 eV (about 1% of a barrier).", "barrier_eV": 0.86}], "zero-point_change_eV": -0.05, "rates": {"100 °C": {"prefactor_THz": 22.0, "log10_of_the_rate_per_second": {"r²SCAN": 3.3, "HSE06": 2.3, "DD-PBE0": 2.1, "HISS": 0.4, "HSE06, relaxed": 2.4}, "range_in_decades": 2.9, "H's_rate_over_D's": 1.2}, "250 °C": {"prefactor_THz": 17.0, "log10_of_the_rate_per_second": {"r²SCAN": 6.1, "HSE06": 5.4, "DD-PBE0": 5.2, "HISS": 4.0, "HSE06, relaxed": 5.4}, "range_in_decades": 2.1, "H's_rate_over_D's": 1.1}, "400 °C": {"prefactor_THz": 15.0, "log10_of_the_rate_per_second": {"r²SCAN": 7.6, "HSE06": 7.1, "DD-PBE0": 7.0, "HISS": 6.0, "HSE06, relaxed": 7.1}, "range_in_decades": 1.6, "H's_rate_over_D's": 1.1}}, "notes": ["At the end, relaxing in HSE06 led to another structure, with a move of 0.7 Å, so that has no value."]}, {"hop": "H moves among the metals", "saddles_on_the_way": 1, "H_moves_Å": [2.83], "film's_change": {"furthest_move": "O by 1.21 Å", "move_over_0.5_Å": "3 O, 1 Zn and 1 In", "bonds_broken": "2 In–O and 1 Zn–O", "bonds_made": "2 In–O"}, "saddle": {"its_unstable_mode_moves_most": "H", "hydrogen": [{"nearest_O_Å": 2.401, "its_metals": "In at 1.78 Å (4 O)", "Bader_charge_e": -0.38}], "atoms_within_3.5_Å_of_the_moving_H_xyz": "H 0.00 0.00 0.00; In 0.47 -1.61 0.61; O -1.62 -1.37 1.11; O -0.74 2.13 -0.83; O 1.88 1.38 0.86; O -0.18 -0.47 -2.51; Ga 1.13 2.23 -0.57; In -1.51 1.83 1.10; O 2.36 -1.21 -0.55; Zn 1.69 -0.37 -2.21; O 1.74 -0.96 2.21; In -1.50 1.06 -2.50; Ga 3.01 -0.17 0.88; In -2.52 -1.93 -0.65; O 1.99 1.61 -2.07; O -0.77 1.25 2.97; In 1.31 1.07 2.92; O -3.09 0.08 -1.35", "imaginary_wavenumber_cm⁻¹": 172}, "end": {"hydrogen_is": "H on metal", "hydrogen": [{"nearest_O_Å": 2.34, "its_metals": "In at 1.76 Å (4 O)", "Bader_charge_e": -0.39}]}, "end_over_the_start_eV": {"r²SCAN": 0.35, "HSE06": 0.34, "DD-PBE0": 0.34, "HISS": 0.35, "HSE06, relaxed": 0.33}, "barrier_eV": {"r²SCAN": 0.79, "HSE06": 0.76, "DD-PBE0": 0.76, "HISS": 0.74, "HSE06, relaxed": 0.76}, "barrier's_range_across_methods": {"eV": 0.05, "percent_of_their_mean": 7}, "zero-point_change_eV": 0.0, "rates": {"100 °C": {"prefactor_THz": 2.2, "log10_of_the_rate_per_second": {"r²SCAN": 1.6, "HSE06": 2.0, "DD-PBE0": 2.1, "HISS": 2.4, "HSE06, relaxed": 2.1}, "range_in_decades": 0.7, "H's_rate_over_D's": 1.2}, "250 °C": {"prefactor_THz": 2.3, "log10_of_the_rate_per_second": {"r²SCAN": 4.7, "HSE06": 5.0, "DD-PBE0": 5.0, "HISS": 5.2, "HSE06, relaxed": 5.0}, "range_in_decades": 0.5, "H's_rate_over_D's": 1.2}, "400 °C": {"prefactor_THz": 2.3, "log10_of_the_rate_per_second": {"r²SCAN": 6.4, "HSE06": 6.6, "DD-PBE0": 6.7, "HISS": 6.8, "HSE06, relaxed": 6.7}, "range_in_decades": 0.4, "H's_rate_over_D's": 1.1}}}]}], "note_on_the_runs": "A run of rough relaxations has up to four, with the time of all and the steps of the longest.", "run_times": ["rough r²SCAN relaxations of a search, in our DFT code, 21 runs (162 atoms): 51 to 647 s each on 8 vCPUs (AMD EPYC, Intel Xeon).", "rough r²SCAN bands, with their saddles and descents, in our DFT code, 71 runs (162 atoms): 111 to 2,538 s each on 8 vCPUs (AMD EPYC, Intel Xeon).", "r²SCAN saddle search and single point, in our DFT code, 6 runs (162 atoms): 178 to 245 s each on 8 vCPUs (AMD EPYC).", "single points in HSE06, DD-PBE0, HISS, with the search for lower states, in our DFT code, 10 runs (162 atoms): 35 to 44 s each on one H200.", "HSE06 saddle search and single point, in our DFT code, 5 runs (162 atoms): 24 to 34 s each on one H200.", "r²SCAN relaxation and single point, in our DFT code, 5 runs (162 atoms): 153 to 212 s each on 8 vCPUs (AMD EPYC, Intel Xeon).", "HSE06 relaxation and single point, in our DFT code, 5 runs (162 atoms): 19 to 23 s each on one H200.", "the whole cell's rough r²SCAN force constants, by finite differences, in our DFT code, 7 runs (162 atoms): 152 to 181 s each on one H200.", "single point with r²SCAN, then the RPA, in our DFT code, 4 runs (162 atoms): 78 to 79 s each on one H200."]}